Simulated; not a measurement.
{"formula": "V6GaAl2", "space_group": "P-1", "property": "magnetic ground state among collinear orders", "method": {"name": "r²SCAN", "program": "dft", "known_error": "On metals of V to Ni other than oxides and halides in our tests, it told rightly whether a magnet has a net moment or is an antiferromagnet in 82 of 96, made strong magnets' net moments 14% too large on average, and gave moments to 13 of 22 that have no magnetic order. Its competing phases and elements may have used any of our builds. Put on one zero, their energies agreed within 0.13 meV per atom in nine of ten, but about one magnetic run in fifty ended in another state."}, "notes": ["The moments are spins alone, and a site's is that within a sphere whose radius is about 0.4 of its atom's shortest bond.", "A label such as V1 counts that element's sites, in the structure's order.", "Plain r²SCAN's moments in the antiferromagnetic metals that we tested were about right where the measured ones are large, but 1 to 2 μB too high where those are about 2 μB or less. Plain r²SCAN also gives moments, small or large, to many metals that have no magnetic order."], "caution": "Some of these results are doubtful; see the notes after them.", "values": {"magnetic_order": "antiferromagnetic", "kind_of_order_is_decided_in_this_method": false, "net_moment_μB_per_formula_unit": 0.0, "site_moments_μB": {"V1": [0.48, -0.48], "V2": [0.81, -0.81], "V3": [0.41, -0.41]}, "list_of_orders": [{"order": "the ground state's order (spins opposed in none of the V1–V3 pairs at 2.50 Å and all of the V1–V2 pairs at 2.55 Å)", "energy_meV_per_magnetic_atom": -2.2}, {"order": "no moments", "energy_meV_per_magnetic_atom": 0}]}, "structure": {"cell": {"a": 2.606, "b": 6.756, "c": 7.335, "alpha": 98.65, "beta": 92.6, "gamma": 101.12}, "sites": [["V", "2i", 0.058, 0.3176, 0.5575], ["V", "2i", 0.2095, 0.6747, 0.1097], ["V", "2i", 0.3411, 0.9971, 0.6669], ["Ga", "1a", 0, 0, 0], ["Al", "2i", 0.41, 0.3544, 0.2327]], "relaxed_in": "r²SCAN", "starting_structure": "a calculated one from the Alexandria database"}, "ground_state": {"method": "r²SCAN", "program": "dft", "energy_above_hull_meV_per_atom": 97}, "notes_on_the_results": {"notes": ["By their coarse meshes of k-points, the list's energies can be several meV off.", "The magnetic order is undecided, since the lowest states are too close to rank with confidence. The values are for one of them. Spins are parallel out to 2.50 Å, and opposed in all of the V1–V2 pairs at 2.56 Å and in all of the V2–V3 pairs at 2.59 Å. DFT often gives a metal weak moments that the real one lacks, so this one's may not be real.", "This is the lowest state found from 13 collinear starts. The list's distances and energies, per V, are from rougher runs with fewer k-points, on the structure relaxed from parallel spins. With the two compared states relaxed and with the full k-points, this state lies 3.2 meV per V below the state without moments."]}}